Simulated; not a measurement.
{"formula": "GaAlO3", "space_group": "C2/m", "property": "point defect", "of": {"defect": "Mg on Al's site"}, "method": {"name": "HSE06 supercell at one k-point, with the atoms relaxed from where r²SCAN left them after a search in PBEsol, and corrected for its size, with r²SCAN's changes of energy in a larger supercell of 190 atoms", "program": "VASP 6.6.1, with our DFT code for the band gap and the permittivities, and pydefect 0.10.1 for the correction", "known_error": "Only two deep acceptors' levels were checked, which were 0.06 and 0.13 eV deeper than measured; it binds localised holes less deeply than our study in r²SCAN, by up to 2 eV in the widest gaps; those tests had no larger supercell and no relaxation in the hybrid."}, "notes": ["Charges from +1 to −1 were calculated, in a supercell of 100 atoms whose images lie 10.3 Å apart. There, at one mean-value k-point, away from Γ, VASP relaxed 22 defect structures with PBEsol, and then, with r²SCAN, the best at each charge that the defect held. A relaxation stops, often at its first step in the second functional, once it is predicted to gain under 4 meV more in the first or 8 meV in the second, and that gain is counted. One that runs out of steps may have up to 50 meV left. The size correction (after Kumagai and Oba) uses a static permittivity of 8.4 to 11.1 by axis.", "Only the nearest neighbours are listed, so longer bonds may be left out.", "The remaining notes are on the crystal's structure and ground state.", "The gap in r²SCAN is typically 20 to 30% too narrow, by our tests."], "caution": "Some of these results are doubtful; see the notes after them.", "values": {"host_band_gap_eV": 5.19, "stable_charges": [0, -1], "further_charges_may_be_stable": true, "transition_levels": [{"charges": "0/-1", "above_valence_band_eV": 0.65, "below_conduction_band_eV": 4.53}], "capture_of_a_carrier": {"charge_before": 0, "captures": "electron", "zero_phonon_line_eV": 4.53, "relaxation_energy_eV": 1.31, "mean_phonon_energy_meV": 66, "huang_rhys_factor": 20.0, "classical_barrier_to_nonradiative_capture_eV": 1.97, "emission_peak_if_radiative_eV": 3.22, "emission_width_at_300_K_eV": 0.75}}, "structure": {"cell": {"a": 12.003, "b": 2.954, "c": 5.724, "beta": 104.26}, "sites": [["Ga", "4i", 0.0915, 0, 0.2969], ["Al", "4i", 0.3399, 0, 0.1816], ["O", "4i", 0.1651, 0, 0.6174], ["O", "4i", 0.1751, 0, 0.0611], ["O", "4i", 0.4988, 0, 0.2409]], "relaxed_in": "r²SCAN", "starting_structure": "an ordered model of a disordered alloy, made by putting other elements into a structure from the Materials Project or the Crystallography Open Database and relaxing it with the learned potential PET-OMat"}, "ground_state": {"method": "r²SCAN", "program": "our DFT code", "energy_above_hull_meV_per_atom": 2, "magnetic_order": "none"}, "notes_on_the_results": {"notes": ["VASP then relaxed the perfect cell and four of the defect's structures in HSE06, on the same lattice. The perfect cell's atoms moved by up to 0.01 Å, which gained 0.04 eV, and the defect's structures were given the same moves beforehand. The valence-band top is the perfect cell's highest level, moved by r²SCAN's step from its k-point to the true top. The gap of 5.19 eV is HSE06's by our DFT code on r²SCAN's structure, plus the 0.05 eV by which relaxing widened it at the cell's k-point.", "With r²SCAN, VASP also relaxed the states that are stable or nearly so in a larger supercell, of 190 atoms whose images lie 13.1 Å apart, and corrected them likewise. That changed their energies by 0.00 eV at 0 and −0.03 eV at −1. HSE06 wasn't run in that cell, and its energies at those charges are given the same changes.", "As the Fermi level rises through the gap, the defect's charge goes from 0 to −1. (0/−1) lies 0.65 eV above the valence-band top and 4.53 eV below the conduction-band bottom. No positive state was found to be stable in the gap (but no starting structure put a second hole into the first one's distortion).", "Counting from the valence-band top, the study from r²SCAN's energies, in HSE06's gap of 5.14 eV on r²SCAN's structure, has (0/−1) at 1.30 eV. That study's energy at a charge of 0 isn't plain r²SCAN's, whose self-interaction tends to spread a carrier. The trapped hole's energy is taken from its orbital, as calculated in the same structure without that carrier.", "At a charge of −1, it has 6 O at 1.96 to 2.12 Å, where Al had 6 O at 1.86 to 2.01 Å. At a charge of 0, with one unpaired electron and 87% of the atoms' spin on two O, it has 6 O at 1.99 to 2.11 Å, where Al had 6 O at 1.86 to 2.01 Å.", "At a charge of +1 it can rearrange, but the best such structure that was found misses being stable by 0.15 eV where it comes nearest: it has 6 O at 1.87 to 2.19 Å, where Al had 6 O at 1.86 to 2.01 Å, and one O atom has moved 1.1 Å off its site, and two O have formed a bond of 1.47 Å.", "The defect's own relaxation in HSE06 gained 0.08 eV at +1, 0.27 eV at 0 and 0.01 eV at −1. With self-interaction taken out, the study in r²SCAN traps a hole 1.30 eV from the valence-band top, at a charge of 0. Methods can differ by half an eV or more on such a carrier, even on one structure.", "At a charge of 0 the defect can capture an electron from the conduction-band bottom, which frees 4.53 eV. The atoms then move, by 1.9 amu^½ Å in mass-weighted distance, and give 1.31 eV to phonons, so the emission peaks at 3.22 eV. Of that relaxation, 0.34 eV is the correction for the cell's size, mostly for the ions' polarisation beyond it. The motion and its forces are only those within the cell. By the forces that set off that motion, the phonons' mean energy is 66 meV, and so the Huang–Rhys factor is 20. That makes the band 0.69 eV wide at half its height in the cold, and 0.75 eV at 300 K. The two states' parabolas cross 2.0 eV up, which is the classical barrier to capture without light. Any error in HSE06's gap passes into these energies. Stiff modes rule the phonons' mean energy, so the Huang–Rhys factor is a lower bound. In our one test, HSE06 put the emission of C in GaN 0.6 eV too low.", "HSE06 often makes so wide a gap too narrow, by a few tenths of an eV or, in the widest, by over 2 eV, so levels may lie further from one edge or both than is given, and one just inside the true gap may be missed."]}, "run_times": {"this_property": ["Our DFT code, r²SCAN single point (10 atoms, 96 k-points): 6 s on 4 vCPUs (AMD EPYC).", "Our DFT code, HSE06 single point with band energies (10 atoms, 80 k-points, bands at 3 k-points): 32 s on 16 vCPUs (AMD EPYC).", "Our DFT code, r²SCAN single point with band energies (10 atoms, 200 k-points, bands at 4 k-points): 9 s on 4 vCPUs (AMD EPYC).", "Our DFT code, r²SCAN DFPT Γ-point phonons, permittivity and Born charges with their ground state (10 atoms, 96 k-points, further k-points of its own for the field's response): 14 s on 16 vCPUs (AMD EPYC).", "pydefect, finite-size charge corrections, 35 runs: 1 to 5 s each on 4 vCPUs, summing to 88 s.", "Its runs, timed or not, include those on the perfect crystal, and the semilocal search for the defect's structures."]}}